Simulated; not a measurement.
{"reaction": "InH2(OSiMe3) → InH + SiMe3(OH)", "what": "Reductive elimination of H–OSiMe3 from dihydrido(trimethylsiloxo)indium, in the gas", "ligands": {"OSiMe3": "trimethylsiloxo"}, "about": "Each species is calculated as one uncharged molecule in vacuum, in its lowest form found, whatever its form in a real solid, liquid or vapour. Molecules are chosen to fill series, and some have never been made.", "series": ["Reductive elimination of H–OSiMe3 from MH2(OSiMe3), in the gas", "Reductive elimination of H–X from InH2X, in the gas"], "method": {"program": "The DFT code, in Gaussian basis sets, with all electrons and scalar relativity (X2C).", "structures": "Shapes, conformers and spins were searched with the learned potential OrbMol-v2. The lowest few of each spin were then relaxed in PBE0-D3(BJ), which also gave the harmonic vibrations. That used x2c-TZVPPall on C and H, and the energies' basis on other atoms.", "energies": "Single points on those structures, each with a search for lower electronic states, in x2c-TZVPPall (quadruple zeta from K on) with added diffuse functions, and with no counterpoise correction. Open shells are unrestricted, and so is a singlet where that lowers it. Each species has the spin that is lowest in ωB97M-V, which is the main method. ωB97M(2) is a double hybrid.", "CCSD(T)": "On restricted Hartree–Fock orbitals, in x2c-TZVPPall, plus MP2's change on going to x2c-QZVPPall with added diffuse functions. Hf to Hg instead have cc-pwCVTZ-PP and cc-pwCVQZ-PP, with core potentials. The valence is correlated, with any shells just under it, and the rest is frozen. It isn't extrapolated to a complete basis.", "thermal_terms": "An ideal gas at 1 bar, of rigid rotors with PBE0-D3(BJ)'s unscaled harmonic vibrations. The entropy of modes under about 100 cm⁻¹ is damped by Grimme's formula. Only one conformer counts, so entropies and free energies of floppy molecules are rough. All the methods share these terms, and the spin–orbit shift.", "charges_and_bond_orders": "Intrinsic charges and spin populations come from the DFT code's own form of intrinsic atomic orbitals, and bond orders are Wiberg–Mayer indices in similar orbitals.", "spin_orbit_coupling": "Its shift is that of self-consistent two-component PBE0, in a triple-zeta basis with spin–orbit core potentials on heavy atoms. A light degenerate radical has its first-order lowering instead, and a free F, Cl or Br atom has its hydride's shift plus that lowering (an atom's from the DFT code's built-in PBE atom)."}, "check_against_measurements": "This reaction counts as unchecked, as the check had too few cases like it. On 16 measured enthalpies of reductive elimination (of H2, CH4, SiH4 or a halogen, mostly from groups 13 and 14), ωB97M-V is off by a mean of 11 kJ/mol (3.7%), and passes the marks that were set beforehand.", "check_of_the_search": "Of 139 random reactions that were searched again, with 2.5 times the effort and other random starts, 0 of 263 species and 2 of 32 saddles came out over 4 kJ/mol lower. The largest fall in a barrier was 41 kJ/mol (13%). The reaction enthalpies moved by a mean of 0.1 kJ/mol (0.04%). That leaves out 1 whose repeat hadn't ended.", "products_less_reactants": {"enthalpy_at_298_K_kJ_per_mol": {"ωB97M-V": 60.1, "PBE0-D3(BJ)": 54.6, "r²SCAN-D4": 69.3, "ωB97M(2)": 60.9, "CCSD(T)": 50.0}, "agreement": "The 5 values agree on its sign. They span 19 kJ/mol, or 32% of ωB97M-V's.", "its_parts_kJ_per_mol": {"ωB97M-V electronic energy": 55.3, "spin–orbit shift": -0.1, "PBE0-D3(BJ) zero-point energy": 3.3, "heating to 298 K": 1.5}, "PBE0-D3(BJ)_entropy_at_298_K_J_per_mol_K": 137, "ωB97M-V_Gibbs_energy_at_1_bar_kJ_per_mol": {"298 K": 19, "500 K": -10, "700 K": -40}, "D3(BJ)_dispersion's_part_of_PBE0's_value_kJ_per_mol": 7.9}, "barrier": {"path": "One step, in the reactant's spin, in which a hydrogen moves from the centre to the ligand, which leaves. No other mechanism was searched, and one may be faster.", "search": "It's the lowest found in 24 tries with the learned potential OrbMol-v2, refined in PBE0-D3(BJ). Only the potential's own saddle, which lies close by, was followed downhill to both sides.", "check_against_measurements": "This reaction counts as unchecked, as the check had too few cases like it. A check on 9 measured activation energies (of β-hydride elimination from alkyls of B, Al and Ga, and of the decay of SiH4, Si2H6 and GeH4) missed its marks, as only 5 gave a saddle in PBE0. With ωB97M-V added for such saddles, 9 of the same cases give one, and ωB97M-V is off by a mean of 10 kJ/mol (6.3%), and most on Si2H6, whose saddle lies under its products. Its changes between like molecules are 83% off, and too few are clear for a verdict.", "from_the_separate_reactants_to_the_saddle_without_tunnelling": {"enthalpy_at_298_K_kJ_per_mol": {"ωB97M-V": 192.4, "PBE0-D3(BJ)": 175.2, "r²SCAN-D4": 167.6, "ωB97M(2)": 190.1, "CCSD(T)": 182.8}, "agreement": "The 5 values agree on its sign. They span 25 kJ/mol, or 13% of ωB97M-V's.", "its_parts_kJ_per_mol": {"ωB97M-V electronic energy": 198.2, "spin–orbit shift": 0.0, "PBE0-D3(BJ) zero-point energy": -5.6, "heating to 298 K": -0.1}, "PBE0-D3(BJ)_entropy_at_298_K_J_per_mol_K": 9, "ωB97M-V_Gibbs_energy_at_1_bar_kJ_per_mol": {"298 K": 190, "500 K": 188, "700 K": 187}, "D3(BJ)_dispersion's_part_of_PBE0's_value_kJ_per_mol": 0.8}, "saddle_in_PBE0-D3(BJ)": {"imaginary_wavenumber_cm⁻¹": 1360, "breaking": [{"bond": "In–H", "length_Å": 1.758, "order": 0.72}, {"bond": "In–O", "length_Å": 2.187, "order": 0.61}], "forming": [{"bond": "O–H", "length_Å": 1.491, "order": 0.22}], "moving_hydrogen's_intrinsic_charge_e": 0.12, "centre's_intrinsic_charge_e": 0.56, "atoms_Å": "In 0.000 0.000 0.000; H 1.118 1.148 -0.724; H -0.638 -1.132 1.149; C 3.791 0.479 2.617; Si 3.479 0.983 0.841; C 4.299 -0.253 -0.306; C 4.190 2.684 0.525; O 1.855 1.011 0.565; H 3.374 -0.509 2.824; H 4.862 0.441 2.832; H 3.334 1.189 3.309; H 3.923 -1.264 -0.129; H 4.109 -0.002 -1.352; H 5.382 -0.273 -0.160; H 4.017 2.992 -0.509; H 3.725 3.426 1.177; H 5.268 2.704 0.705"}}, "rates": {"method": "Transition-state theory for this one path, with no tunnelling or recrossing. It's capped where the step or its reverse would outrun the collisions of hard spheres 5 Å across. It's the forward rate alone, in the high-pressure limit, so a small molecule at a reactor's pressure can be far slower, and a surface far faster. The rates aren't checked against measurements, and an error of 10 kJ/mol changes one 8-fold at 300 °C. The methods share their entropies, whose error can be tenfold too, and isn't in the spread.", "200 °C": {"log10_of_the_rate_per_s": {"ωB97M-V": -7.8, "PBE0-D3(BJ)": -5.9, "r²SCAN-D4": -5.0, "ωB97M(2)": -7.5, "CCSD(T)": -6.7}, "spread_across_methods_in_powers_of_ten": 2.7, "in_ωB97M-V": {"set_by": "the saddle", "ΔH_kJ_per_mol": 192, "log10_of_the_prefactor_of_exp(−ΔH/RT)_per_s": 13.4}}, "300 °C": {"log10_of_the_rate_per_s": {"ωB97M-V": -4.0, "PBE0-D3(BJ)": -2.5, "r²SCAN-D4": -1.8, "ωB97M(2)": -3.8, "CCSD(T)": -3.1}, "spread_across_methods_in_powers_of_ten": 2.3, "in_ωB97M-V": {"set_by": "the saddle", "ΔH_kJ_per_mol": 191, "log10_of_the_prefactor_of_exp(−ΔH/RT)_per_s": 13.4}}, "400 °C": {"log10_of_the_rate_per_s": {"ωB97M-V": -1.4, "PBE0-D3(BJ)": 0.0, "r²SCAN-D4": 0.6, "ωB97M(2)": -1.2, "CCSD(T)": -0.6}, "spread_across_methods_in_powers_of_ten": 1.9, "in_ωB97M-V": {"set_by": "the saddle", "ΔH_kJ_per_mol": 190, "log10_of_the_prefactor_of_exp(−ΔH/RT)_per_s": 13.4}}}, "species": [{"species": "InH2(OSiMe3)", "name": "dihydrido(trimethylsiloxo)indium", "formula": "C3H11InOSi", "spin": "singlet", "starts_relaxed": {"by the learned potential": 32, "by DFT, until clearly higher": 3}, "in_PBE0-D3(BJ)": {"bonds_to_the_centre": [{"ligand": "H", "count": 2, "distances_Å": {"In–H": 1.706}, "bond_order": 0.93, "relaxed_force_constant_N_per_m": 202, "ligand's_intrinsic_charge_e": -0.17}, {"ligand": "OSiMe3", "count": 1, "distances_Å": {"In–O": 1.986}, "bond_order": 0.77, "relaxed_force_constant_N_per_m": 286, "ligand's_intrinsic_charge_e": -0.51}], "angles_degrees": {"H–In–H": [135], "H–In–O": [111, 114]}, "centre's_charge_e": {"intrinsic": 0.86, "Bader": 1.34}, "dipole_moment_D": 1.65, "highest_filled_level_eV": -7.56, "orbital_gap_eV": 5.92, "zero_point_energy_kJ_per_mol": 332.3, "entropy_at_298_K_J_per_mol_K": 441, "strongest_harmonic_infrared_bands_[cm⁻¹,km/mol]": [[560, 202], [852, 212], [975, 544], [1269, 130], [1871, 162]], "atoms_Å": "In 0.000 0.000 0.000; H -1.102 -0.811 -1.020; H -0.131 1.256 1.158; C 3.252 -0.644 2.282; Si 3.297 -0.342 0.432; C 4.590 -1.438 -0.353; C 3.725 1.459 0.127; O 1.845 -0.697 -0.233; H 2.994 -1.682 2.502; H 4.221 -0.436 2.743; H 2.512 -0.002 2.769; H 4.359 -2.492 -0.184; H 4.633 -1.275 -1.432; H 5.582 -1.239 0.059; H 3.752 1.677 -0.944; H 2.990 2.123 0.589; H 4.704 1.712 0.543"}}, {"species": "InH", "name": "indium monohydride", "formula": "HIn", "spin": "singlet", "spins_tried": ["singlet", "triplet"], "starts_relaxed": {"by the learned potential": 14, "by DFT, until clearly higher": 2}, "in_PBE0-D3(BJ)": {"bonds_to_the_centre": [{"ligand": "H", "count": 1, "distances_Å": {"In–H": 1.851}, "bond_order": 0.94, "relaxed_force_constant_N_per_m": 124, "ligand's_intrinsic_charge_e": -0.24}], "centre's_charge_e": {"intrinsic": 0.24, "Bader": 0.5}, "dipole_moment_D": 0.8, "highest_filled_level_eV": -5.7, "orbital_gap_eV": 3.95, "zero_point_energy_kJ_per_mol": 8.7, "entropy_at_298_K_J_per_mol_K": 208, "strongest_harmonic_infrared_bands_[cm⁻¹,km/mol]": [[1454, 933]], "atoms_Å": "In 0.000 0.000 0.000; H -0.971 0.899 1.295"}}, {"species": "SiMe3(OH)", "name": "trimethylsilanol", "formula": "C3H10OSi", "smiles": "C[Si](C)(C)O", "spin": "singlet"}], "run_times": ["search over shapes, conformers and spins, with the learned potential OrbMol-v2, 3 runs (2 to 17 atoms): 8 to 122 s each on 4 vCPUs (AMD EPYC).", "PBE0-D3(BJ) relaxations and vibrations, in the DFT code (17 atoms): 191 s on 8 vCPUs (AMD EPYC).", "single points in four functionals, with PBE0's charges and bond orders, in the DFT code, 2 runs (17 atoms): 101 to 110 s each on 8 vCPUs (AMD EPYC).", "PBE0-D3(BJ) relaxations and vibrations, in the DFT code, 2 runs (2 to 15 atoms): 30 to 84 s each on 4 vCPUs (AMD EPYC).", "single points in four functionals, with PBE0's charges and bond orders, in the DFT code, 2 runs (2 to 15 atoms): 29 to 85 s each on 4 vCPUs (AMD EPYC).", "PBE0 single points without and with spin–orbit coupling, in the DFT code, 4 runs (2 to 17 atoms): 4 to 16 s each on 4 vCPUs (AMD EPYC).", "CCSD(T) in a triple-zeta basis, and MP2 in a quadruple-zeta one, in the DFT code, 3 runs (15 to 17 atoms): 52 to 194 s each on 16 vCPUs (AMD EPYC).", "CCSD(T) in a triple-zeta basis, and MP2 in a quadruple-zeta one, in the DFT code (2 atoms): 6 s on 4 vCPUs (AMD EPYC).", "search for the saddle point, with the learned potential OrbMol-v2 (17 atoms): 294 s on 4 vCPUs (AMD EPYC).", "PBE0-D3(BJ) saddle search and vibrations, in the DFT code (17 atoms): 100 s on 8 vCPUs (AMD EPYC)."]}